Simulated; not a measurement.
{"formula": "Ba6O5F", "space_group": "C2/m", "property": "lattice thermal conductivity", "of": {"temperature_K": 300}, "method": {"name": "the phonons' Boltzmann equation with three-phonon, four-phonon and isotope scattering but none by electrons, and wave-like tunnelling between branches, on forces from r²SCAN", "program": "The DFT code, phono3py 4.13 and FourPhonon 1.3, with our own scripts for the force constants", "known_error": "In our test on six metals, against the lattice's part in published calculations that have the electrons' scattering, three came within 15% and three were about 2 to 4 times too high, and four carbides and nitrides that we checked for their high values were 4 to 9 times too high."}, "notes": ["The crystal is taken as perfectly ordered, and any mixing of its elements on one kind of site, as in a solid solution, would usually lower the conductivity, and greatly if their masses differ widely.", "The conductivity is a mean over directions, for the perfect lattice as it is at 0 K, whether or not that survives to this temperature.", "The force constants were fitted to the forces in 118 randomly displaced supercells, without the long-range forces of Born charges, which need a gap.", "In r²SCAN the crystal has no gap, or one of under 0.1 eV. Heat that electrons carry, which is most of a good metal's, is left out, and so is their scattering of phonons. In our test, InAs, InSb and black phosphorus, whose calculated gaps are under 0.1 eV, came within 13% of their measured conductivities. Cu, TiC and θ-TaN came within 15% of the lattice's part in published calculations that have that scattering, but W was 4 times as high. Al was about 2 to 3.5 times as high as published even without it. TiN, HfN, TaC and NbC, which were checked for their high values, were 4 to 9 times as high as published lattice parts.", "The strongest bonds set the cubic forces' share, which says little of a loosely held atom.", "The carriers' medians are weighted by the heat that each mode carries, and that of the free path needn't be the product of the other two. These medians follow whichever modes still carry the heat, so more scattering can raise them.", "Branches are counted from the lowest at each wavevector.", "The phonons' mesh has 810 wavevectors, and a listed mode's share of the heat is that of all its equivalent wavevectors together. The modes nearest Γ also stand for the longer waves that the mesh misses, so their shares, and those of the lowest frequencies, depend on the mesh.", "Tunnelling between branches is in the conductivity, and is left out of the shares of the heat and of the medians.", "This cell is nearly made up of copies of a smaller one, whose branches it folds together, so tunnelling's share isn't settled. In our test, on structures that a learned potential relaxed and with its forces, practically pure MgO, Si and AlN in cells of 16 to 64 atoms got 11 to 25% less conductivity than in their own cells, and up to 22% of it counted as tunnelling, against under 1%.", "An element's sites are numbered in the order in which the structure lists them.", "The heat capacity and the diffusivity too are the vibrations' alone.", "The supercells' electrons are smeared by 0.2 eV, which weakens any anomaly that comes from the Fermi surface.", "Wavevectors q are in the reciprocal axes of the conventional cell."], "caution": "Some of these results are doubtful; see the notes after them.", "values": {"conductivity_W_per_m_K": 3.6, "conductivity_by_axis_W_per_m_K": {"a": 3.7, "b": 3.5, "c": 3.8}, "principal_conductivities_W_per_m_K": [3.5, 3.6, 3.8], "isotopically_pure_conductivity_W_per_m_K": 3.6, "conductivity_in_100_nm_grains_W_per_m_K": 2.3, "conductivity_by_axis_within_one_100_nm_grain_W_per_m_K": {"a": 2.4, "b": 2.2, "c": 2.4}, "frequency_below_which_heat_is_carried_in_100_nm_grains_cm-1": {"50%": 54, "90%": 123}, "percent_of_heat_by_the_lowest_three_branches_in_100_nm_grains": 62, "lattice_thermal_diffusivity_mm2_per_s": 2.0, "isochoric_heat_capacity_MJ_per_m3_K": 1.84, "heat_carriers": {"median_free_path_nm": 51, "median_speed_km_per_s": 2.1, "median_lifetime_ps": 20, "percent_of_heat_capacity_that_carries_half_the_heat": 0.63}, "frequency_below_which_heat_is_carried_cm-1": {"50%": 39, "90%": 103}, "percent_of_heat_by_frequency_cm-1": {"0 to 20": 18, "20 to 40": 35, "40 to 60": 19, "60 to 80": 8, "80 to 100": 8, "100 to 120": 5, "120 to 140": 2, "over 140": 4}, "percent_of_heat_by_branch": {"1": 37, "2": 19, "3": 21, "4": 1, "5": 1, "6": 1, "7 to 36": 20}, "modes_that_carry_the_most_heat": [{"branch": 1, "at": "q = (0, 1/5, 0)", "equivalent_wavevectors": 2, "frequency_cm-1": 13, "speed_km_per_s": 2.2, "lifetime_ps": 350, "percent_of_heat": 3.9}, {"branch": 3, "at": "q = (0, 0, 1/9)", "equivalent_wavevectors": 2, "frequency_cm-1": 24, "speed_km_per_s": 4.1, "lifetime_ps": 85, "percent_of_heat": 3.2}, {"branch": 1, "at": "q = (1/9, 0, −1/9)", "equivalent_wavevectors": 2, "frequency_cm-1": 15, "speed_km_per_s": 2.2, "lifetime_ps": 270, "percent_of_heat": 2.9}, {"branch": 3, "at": "q = (1/9, 0, 0)", "equivalent_wavevectors": 2, "frequency_cm-1": 24, "speed_km_per_s": 4.1, "lifetime_ps": 78, "percent_of_heat": 2.9}, {"branch": 1, "at": "q = (1/9, 1/5, 0)", "equivalent_wavevectors": 4, "frequency_cm-1": 18, "speed_km_per_s": 2.2, "lifetime_ps": 150, "percent_of_heat": 2.8}, {"branch": 1, "at": "q = (0, 1/5, 1/9)", "equivalent_wavevectors": 4, "frequency_cm-1": 18, "speed_km_per_s": 2.2, "lifetime_ps": 140, "percent_of_heat": 2.7}, {"branch": 2, "at": "q = (1/9, 0, −1/9)", "equivalent_wavevectors": 2, "frequency_cm-1": 15, "speed_km_per_s": 2.2, "lifetime_ps": 230, "percent_of_heat": 2.7}, {"branch": 3, "at": "q = (0, 1/5, 0)", "equivalent_wavevectors": 2, "frequency_cm-1": 24, "speed_km_per_s": 4.2, "lifetime_ps": 46, "percent_of_heat": 1.8}], "heat_capacity_weighted_anharmonic_linewidth_percent_of_frequency": 5.6, "cubic_forces_at_classical_thermal_displacements_percent_of_harmonic": 22, "four_phonon_percent_of_heat_carrying_phonons_scattering": 11, "tunnelling_percent_of_conductivity": null}, "structure": {"cell": {"a": 6.778, "b": 11.761, "c": 6.774, "beta": 109.51}, "sites": [["Ba", "4i", 0.2412, 0, 0.7593], ["Ba", "8j", 0.2433, 0.1723, 0.2468], ["O", "2a", 0, 0, 0], ["O", "4g", 0, 0.3309, 0], ["O", "4h", 0, 0.1661, 0.5], ["F", "2d", 0, 0.5, 0.5]], "relaxed_in": "r²SCAN", "starting_structure": "a calculated one from the Alexandria database"}, "ground_state": {"method": "r²SCAN", "program": "dft", "energy_above_hull_meV_per_atom": 24, "magnetic_order": "none"}, "notes_on_the_results": {"notes": ["The direction of the lowest principal value lies along b.", "The conductivity would be 12% higher without four-phonon scattering, and unchanged in the relaxation-time approximation.", "Our own correction for the longest sound waves, which phono3py's mesh samples poorly, gives 12% of the conductivity.", "The grains' walls are taken to scatter every phonon. The conductivity in grains includes 0.37 W/(m K) of tunnelling, which was calculated again with the walls' scattering added to the modes' widths. The values by axis within one grain include tunnelling.", "Tunnelling isn't calculated again for the mean values without four-phonon scattering and with one isotope of each element, but is held at 0.37 W/(m K).", "By the fitted force constants, the lowest optical mode at Γ is 70 cm⁻¹, moving the atoms mostly along b, with 100% of its kinetic energy on Ba (60% on Ba2 and 40% on Ba1); and the lowest mode of the waves that double the cell, at q = (0, 0, 1/2), is 52 cm⁻¹, moving the atoms mostly along a, with 96% of its kinetic energy on Ba (66% on Ba2 and 30% on Ba1). A mode can be low because its atoms are heavy, so these shares needn't show which atom is held most loosely.", "At 300 K its phonons are strongly damped. Heat then also shifts their frequencies, which is left out, and can change the value by a third or more.", "A separate calculation of its harmonic spectrum, by frozen waves, found no imaginary mode at its own wavevectors.", "The remaining notes are on the crystal's structure and ground state.", "The ground state's Fermi level lies about 0.7 eV above a gap of about 2.4 eV, with 1 electron between them for every 12 atoms."]}, "run_times": {"this_property": ["Drawing of randomly displaced supercells: 2 s on 4 vCPUs (AMD EPYC).", "r²SCAN single point, 122 runs: from 12 s (36 atoms, 24 k-points) to 47 s (60 atoms, 24 k-points) on 16 vCPUs (AMD EPYC), summing to 53 min.", "phono3py and FourPhonon, phonon Boltzmann transport with three-phonon scattering and randomly sampled four-phonon processes, after a fit of force constants to given forces (12 atoms, 810 three-phonon q-points): 6.4 min on 16 vCPUs (AMD EPYC).", "Together these used 16 vCPU-hours."]}}